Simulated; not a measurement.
{"formula": "TiRhZnAl", "space_group": "F-43m", "property": "plasma frequency and Fermi velocity", "method": {"name": "r²SCAN", "program": "The DFT code and BoltzTraP2 26.3.1", "known_error": "In our tests on 28 metals, its plasma frequencies missed the measured ones by 13% in the median and were mostly too high, most of all in the magnets Fe and FeSn, at 1.7 and 2.6 times the measured."}, "notes": ["BoltzTraP2 interpolated the bands from 286 irreducible k-points. The sums over the Fermi surface are at 300 K, without spin–orbit coupling. The plasma frequency is Drude's, unscreened. All electrons are taken to have one mean free path λ, which isn't calculated. Correlations that make electrons heavier are left out."], "caution": "Some of these results are doubtful; see the notes after them.", "values": {"plasma_frequency_eV": 0.53, "rms_fermi_velocity_1e5_m_per_s": 1.35, "resistivity_times_mean_free_path_1e-16_ohm_m2": 259}, "structure": {"cell": {"a": 6.109}, "sites": [["Ti", "4a", 0, 0, 0], ["Rh", "4c", 0.25, 0.25, 0.25], ["Zn", "4d", 0.75, 0.75, 0.75], ["Al", "4b", 0.5, 0.5, 0.5]], "relaxed_in": "r²SCAN", "starting_structure": "a calculated one from the Alexandria database"}, "ground_state": {"method": "r²SCAN", "program": "dft", "energy_above_hull_meV_per_atom": 54, "magnetic_order": "none"}, "notes_on_the_results": {"notes": ["On their own k-mesh, these sums have 0.084 states per eV and atom at the Fermi level.", "In this method it has few carriers, whose number rests on a slight overlap of the bands, so these figures are only rough.", "The remaining notes are on the crystal's structure and ground state.", "The ground state's bands, in r²SCAN, touch or overlap only slightly, and that functional can close a real gap."]}, "run_times": {"this_property": ["r²SCAN single point with band energies, 5 runs (4 atoms, 9×9×9 k-mesh): from 6 s (bands at 56 k-points) to 14 s (bands at 320 k-points) on 4 vCPUs (AMD EPYC), summing to 50 s.", "BoltzTraP2, band interpolation and Boltzmann transport, 3 runs (4 atoms, 3 bands): from 3 s (120 irreducible k-points) to 4 s (286 irreducible k-points) on 4 vCPUs (AMD EPYC), summing to 11 s.", "Together these used 4.1 vCPU-minutes."]}}